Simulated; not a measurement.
{"formula": "CrMn2ZnN", "space_group": "P4/mmm", "property": "magnetic ground state among collinear orders", "method": {"name": "r²SCAN", "program": "dft", "known_error": "On metals of V to Ni other than oxides and halides in our tests, it told rightly whether a magnet has a net moment or is an antiferromagnet in 82 of 96, made strong magnets' net moments 14% too large on average, and gave moments to 13 of 22 that have no magnetic order. Its competing phases and elements may have used any of our builds. Put on one zero, their energies agreed within 0.13 meV per atom in nine of ten, but about one magnetic run in fifty ended in another state."}, "notes": ["The moments are spins alone, and a site's is that within a sphere whose radius is about 0.4 of its atom's shortest bond.", "Plain r²SCAN's moments in the antiferromagnetic metals that we tested were about right where the measured ones are large, but 1 to 2 μB too high where those are about 2 μB or less. Plain r²SCAN also gives moments, small or large, to many metals that have no magnetic order.", "r²SCAN's large moments on Mn made several metals' volumes over 5% too large in our tests."], "caution": "Some of these results are doubtful; see the notes after them.", "structure": {"cell": {"a": 3.987, "c": 3.878}, "sites": [["Cr", "1a", 0, 0, 0], ["Mn", "2e", 0, 0.5, 0.5], ["Zn", "1c", 0.5, 0.5, 0], ["N", "1b", 0, 0, 0.5]], "relaxed_in": "r²SCAN", "starting_structure": "a calculated one from the Alexandria database"}, "values": {"magnetic_order": "antiferromagnetic", "kind_of_order_is_decided_in_this_method": false, "net_moment_μB_per_formula_unit": 0.0, "site_moments_μB": {"Cr": [2.23, -2.23], "Mn": [3.15, -3.15], "Zn": [0.07, -0.07], "N": [0.05, -0.05]}, "list_of_orders": [{"order": "Cr opposed to Mn (spins opposed in all of the Cr–Mn pairs at 2.81 Å, none of the Mn–Mn pairs at 2.81 Å, none of the bridged Cr–Cr pairs at 3.98 Å and none of the bridged Mn–Mn pairs at 3.98 Å)", "energy_meV_per_magnetic_atom": -103}, {"order": "the ground state's order (spins opposed in half of the Cr–Mn pairs at 2.81 Å, none of the Mn–Mn pairs at 2.81 Å, all of the bridged Cr–Cr pairs at 3.98 Å and none of the bridged Mn–Mn pairs at 3.98 Å)", "energy_meV_per_magnetic_atom": -99}, {"order": "spins opposed in half of the Cr–Mn pairs at 2.81 Å, all of the Mn–Mn pairs at 2.81 Å, all of the bridged Cr–Cr pairs at 3.98 Å and none of the bridged Mn–Mn pairs at 3.98 Å", "energy_meV_per_magnetic_atom": -80}, {"order": "spins opposed in half of the Cr–Mn pairs at 2.81 Å, half of the Mn–Mn pairs at 2.81 Å, all of the bridged Cr–Cr pairs at 3.98 Å and all of the bridged Mn–Mn pairs at 3.98 Å", "energy_meV_per_magnetic_atom": -11.1}, {"order": "parallel spins", "energy_meV_per_magnetic_atom": 0}]}, "ground_state": {"method": "r²SCAN", "program": "dft", "energy_above_hull_meV_per_atom": 48}, "notes_on_the_results": {"notes": ["By their coarse meshes of k-points, the list's energies can be several meV off.", "The magnetic order is undecided, since the lowest states are too close to rank with confidence. One of them has a net moment of 4.1 μB per formula unit, and the values are for another. Spins are opposed in half of the Cr–Mn pairs at 2.78 Å and in none of the Mn–Mn pairs at 2.82 Å. The spins form (001) layers 1.9 Å apart, two up and two down. The pairs that N bridges at over 140° are Cr–N–Cr at 3.88 Å (180°), all opposed; and Mn–N–Mn at 3.99 Å (180°), all parallel.", "This is the lowest state found from nine collinear starts. The list's distances and energies, per Cr or Mn atom, are from rougher runs with fewer k-points, on the structure relaxed from parallel spins. With the two compared states relaxed and with the full k-points, this state lies 125 meV per Cr or Mn atom below parallel spins. The order that is lowest in the list was relaxed too, and ended clearly higher. The list leaves out further states, from −76 up.", "By our own fit to the orders' energies, the couplings compete. So a non-collinear order, which this search leaves out, may be lower.", "In its magnetic order, a distortion shifts atoms by up to 0.07 Å, which is averaged out in the structure that is given."]}}